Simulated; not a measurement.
{"material": "amorphous Zr₅₃La₃₆Y₁₁ oxide", "family": "amorphous high-κ oxides", "design": {"base": "Zr", "second": "La", "second_percent": 36, "third": "Y", "third_percent": 11, "fourth": null, "fourth_percent": 0, "nitrogen": 0}, "nominal_atomic_percent": {"La": 13.02, "O": 63.83, "Y": 3.98, "Zr": 19.17}, "method": "The learned potential PET-MAD-S 1.6 cooled 6 melts of about 100 atoms (starting temperature 3800 to 4400 K) at 84 to 96 K/ps, with its pressure corrected to DFT's, to 45% of their starting temperature, and then to 300 K in a few ps. r²SCAN+rVV10 then relaxed each glass's atoms and volume at 0 K. Springs kept the hot anions from pairing. So fast a quench leaves more disorder than a real glass has, and the composition may really crystallise or unmix. VASP then calculated the cells in r²SCAN+rVV10 at one k-point, without spin. A cell counts as relaxed if no force is over 0.15 eV/Å. A learned potential proposes how the ions follow a strain or a field, and directions in which it slides are pinned. That can leave one cell's modulus a fifth too high. The moduli are Voigt's averages, an upper bound. Neighbours are counted within 1.32 times the cation's usual distance to its three nearest anions, and their means are over the cations. The mean bond length averages each kind of bond's median. The formation energy is from the elements' crystals and molecules, whose runs had their own cutoff and k-meshes, with no correction. The electrons' responses are plain r²SCAN's. The spectrum is of independent electrons on a finer mesh, with the empty bands raised by HSE06's shift. Tauc's line is fitted where α is 30,000 to 200,000 per cm, and no gap is given where it ends well below the cells' lowest transitions. The index is at 633 nm, from ε∞ in a finite field, with that spectrum's dispersion.", "check_against_measurements": {"summary": "Against measurements on dense films and bulk glasses of oxides and oxynitrides, this method's mean error, and its root-mean-square error in a change, were: density 1% low and 5% (45 cases); Young's modulus 18% low and 21% (29 cases); index 1% high and 3% (34 cases); dielectric constant κ 3% low and 37% (76 cases); Tauc gap 13% low and 23% (31 cases, and 1 with no value). Over amorphous materials of all sorts, they were 1% high and 2% for 50 bond lengths, and 1% high and 13% for 53 coordination numbers. No formation energy or thermal conductivity was compared.", "properties": {"density": {"bar": "met", "least_change_taken_as_resolved": "12%"}, "Young's modulus": {"bar": "missed, with an error in a change of 21% (23% among films), against a bar of 11% and 64% for predicting no change", "least_change_taken_as_resolved": "26%"}, "refractive index": {"bar": "missed, with an error in a change of 4.1% among films, against a bar of 3.5% and 19% for predicting no change", "least_change_taken_as_resolved": "7%"}, "dielectric constant κ": {"bar": "missed, with an error in a change of 37% (45% among films), against a bar of 15% and 90% for predicting no change", "least_change_taken_as_resolved": "57%"}, "Tauc gap": {"bar": "missed, with an error in a change of 23%, against a bar of 9% and 39% for predicting no change", "least_change_taken_as_resolved": "26%"}, "mean bond length": {"bar": "missed, with an error in a change of 2.7% among films, against a bar of 2% and 22% for predicting no change", "least_change_taken_as_resolved": "4%"}, "mean coordination number": {"bar": "missed, with an error in a change of 13% (15% among films), against a bar of 10% and 69% for predicting no change", "least_change_taken_as_resolved": "17%"}}}, "known_limit": "In the comparison with measurements, five of nine films with much La or Zr had a calculated κ of 1.6 to 1.8 times the measured one, though two of LaLuO₃ had a third too little. So a rise in κ that comes from adding either may not be real.", "density_g_per_cm3": {"mean": 5.826, "standard_error": 0.055, "cells": 6}, "youngs_modulus_gpa": {"mean": 120.622, "standard_error": 7.238, "cells": 5}, "refractive_index": {"mean": 2.129, "standard_error": 0.008, "cells": 4}, "static_dielectric_constant": {"mean": 24.543, "standard_error": 0.59, "cells": 4}, "tauc_gap_ev": {"mean": 5.124, "standard_error": 0.059, "cells": 4}, "mean_coordination": {"mean": 6.597, "standard_error": 0.065, "cells": 6}, "mean_bond_length_angstrom": {"mean": 2.294, "standard_error": 0.006, "cells": 6}, "formation_energy_ev_per_atom": {"mean": -3.735, "standard_error": 0.009, "cells": 6}, "reuss_lower_bound_on_youngs_modulus_gpa": 107.31, "neighbours": {"La": {"O": {"number": 7.397, "median_distance_angstrom": 2.512}}, "O": {"La": {"number": 1.514, "median_distance_angstrom": 2.512}, "Y": {"number": 0.407, "median_distance_angstrom": 2.298}, "Zr": {"number": 1.819, "median_distance_angstrom": 2.112}}, "Y": {"O": {"number": 6.458, "median_distance_angstrom": 2.298}}, "Zr": {"O": {"number": 6.079, "median_distance_angstrom": 2.112}}}, "spectrum": {"note": "Near and below the gap it includes the defect states that so fast a quench leaves.", "photon_energy_ev": [4.1, 4.6, 5.1, 5.6, 6.1, 6.6, 7.1, 7.6, 8.1], "epsilon_2": [0.0, 0.006, 0.047, 0.418, 1.644, 3.29, 4.923, 5.43, 5.28]}, "notes_on_the_results": {"remarks": ["Cell 1 gave no elastic constants. They came out unstable, which this method's noise can cause.", "HSE06's highest filled and lowest empty levels at Γ, which may be a defect's, lie 4.71, 5.00, 4.53, 5.11 eV apart in the cells. It puts the six levels on each side of the gap 1.11 eV further apart, on average, than r²SCAN does.", "Tauc's line is fitted to the cells' mean r²SCAN spectrum of independent electrons, raised by that much, where α is 30,000 to 200,000 cm⁻¹. α first reaches 10,000 cm⁻¹ at 5.25 eV and 100,000 cm⁻¹ at 5.85 eV.", "The cells' own indices are 2.119, 2.128, 2.151, 2.119, and those cells' mean density is 5.841 g/cm³."]}, "run_times": ["melt and quench on the learned potential PET-MAD-S 1.6 (with VASP's single points, to correct its pressure), 6 runs (97 to 102 atoms): 7,183 to 14,012 s each on 4 vCPUs (AMD EPYC).", "r²SCAN+rVV10 relaxation in VASP, 6 runs (97 to 102 atoms): 341 to 911 s each on 16 vCPUs (AMD EPYC, Intel Xeon).", "r²SCAN response to a field in VASP, 4 runs (97 to 102 atoms): 2,931 to 3,645 s each on 16 vCPUs (AMD EPYC).", "r²SCAN response to a field in VASP (again, by damped steps, as the Born charges had missed their sum rule), 2 runs (97 atoms): 3,263 to 3,823 s each on 16 vCPUs (AMD EPYC).", "r²SCAN+rVV10 force constants in VASP, 4 runs (97 to 102 atoms): 669 to 1,932 s each on 16 vCPUs (AMD EPYC, Intel Xeon).", "r²SCAN+rVV10 elastic constants in VASP, with no result: 1,020 s on 16 vCPUs (AMD EPYC).", "HSE06 levels in VASP, 4 runs (97 to 102 atoms): 238 to 662 s each on 16 vCPUs (AMD EPYC, Intel Xeon).", "r²SCAN optical spectrum in VASP, 4 runs (97 to 102 atoms): 858 to 1,795 s each on 16 vCPUs (AMD EPYC, Intel Xeon).", "r²SCAN+rVV10 elastic constants in VASP, 5 runs (97 to 102 atoms): 1,006 to 2,590 s each on 16 vCPUs (AMD EPYC)."]}